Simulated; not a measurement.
{"formula": "Ag3Mg(AsO4)2", "space_group": "P1", "property": "effective masses", "method": {"name": "r²SCAN without spin–orbit coupling or phonons, as the bare bands' conductivity masses, averaged over each edge's carriers at 300 K", "program": "The DFT code and BoltzTraP2 26.3.1"}, "notes": ["A carrier's mass is the harmonic mean over directions.", "The distance to the next band is the least at one k-point, among the states within 0.1 eV of the edge.", "A density-of-states mass is that of one band with both spins which would hold as many carriers.", "The moments are held in their order, which a real crystal may have lost at 300 K. Another order, even of nearly the same energy, can halve or double a heavy mass.", "Coordinates of k are in the reciprocal axes of the conventional cell.", "The remaining notes are on the crystal's structure and ground state.", "r²SCAN can choose the wrong magnetic order, or give one to a crystal that really has none."], "caution": "Some of these results are doubtful; see the notes after them.", "values": {"electron_mass_mₑ": 3.9, "electron_masses_by_direction_mₑ": {"at 14° from [1−10]": 2.3, "at 23° from [110]": 4.3, "at 17° from c": 12}, "electron_density_of_states_mass_mₑ": 3.0, "effective_density_of_conduction_states_at_300_K_per_cm3": 1.3e+20, "conduction_bottom_at": "near k = (0.49, 0.45, −0.11)", "distance_to_the_next_conduction_band_of_its_spin_eV": 2.78, "distance_to_the_conduction_bottom_of_the_other_spin_eV": 1.42, "hole_mass_mₑ": 8.2, "hole_masses_by_direction_mₑ": {"at 15° from the normal to the ac plane": 4.3, "at 8° from the normal to the ab plane": 11, "at 15° from a": 25}, "hole_density_of_states_mass_mₑ": 10, "effective_density_of_valence_states_at_300_K_per_cm3": 8.1e+20, "valence_top_at": "zone-boundary point k = (0.5, 0.5, 0.5)", "distance_to_the_next_valence_band_of_its_spin_eV": 0.08, "distance_to_the_valence_top_of_the_other_spin_eV": 0.03}, "structure": {"cell": {"a": 5.633, "b": 5.649, "c": 6.537, "alpha": 88.43, "beta": 86.71, "gamma": 90.24}, "sites": [["Ag", "1a", 0, 0, 0], ["Ag", "1a", 0.2817, 0.2473, 0.544], ["Ag", "1a", 0.5424, 0.745, 0.81], ["Mg", "1a", 0.4688, 0.728, 0.317], ["As", "1a", -0.0038, 0.7974, 0.505], ["As", "1a", 0.5211, 0.2515, 0.0442], ["O", "1a", 0.147, 0.93, 0.292], ["O", "1a", 0.2422, 0.6538, 0.5843], ["O", "1a", 0.3397, 0.1239, 0.8721], ["O", "1a", 0.364, 0.4156, 0.2152], ["O", "1a", 0.639, 1.0033, 0.1591], ["O", "1a", 0.7337, 0.4165, 0.9244], ["O", "1a", 0.7664, 0.6322, 0.4446], ["O", "1a", 0.9035, 1.0019, 0.6764]], "relaxed_in": "r²SCAN", "starting_structure": "a calculated one from the Materials Project"}, "ground_state": {"method": "r²SCAN", "program": "dft", "energy_above_hull_meV_per_atom": 112, "magnetic_order": "ferromagnetic", "kind_of_order_is_decided_in_this_method": false}, "notes_on_the_results": {"notes": ["The valence band comes within 0.02 eV of its top at a point near k = (0.49, 0.45, −0.11) too.", "HSE06 puts the conduction bottom at zone-boundary point k = (0.5, −0.5, 0), so the electrons' masses may differ from these.", "The gap of these bands, 0.35 eV, is well under HSE06's, 1.30, so their edges may be other states than the real ones, or have other shapes.", "The remaining notes are on the crystal's structure and ground state.", "The crystal's relaxation moved far from the starting structure.", "Learned potentials relaxed some other structures of this formula and put them higher, and DFT didn't calculate them, so one may still be lower.", "The magnetic order is undecided, since the lowest states are too close to rank with confidence.", "The gap depends on the order: in r²SCAN and on the same k-points, another state, with opposed spins and no net moment, has a gap that is 0.08 eV wider.", "Without a U, the gap in r²SCAN of a compound with moments on an open d shell can be several times too narrow."], "on_the_method": {"known_error": "We have no test on magnets or on bands as narrow as its electrons' and holes', whose masses depend strongly on the functional, and whose real carriers often hop as small polarons."}}, "run_times": {"this_property": ["r²SCAN single point with band energies, 6 runs (14 atoms, 192 k-points, spin-polarised): from 17 s (bands at 1 k-point) to 70 s (bands at 320 k-points) on 16 vCPUs (AMD EPYC), summing to 4.6 min.", "BoltzTraP2, band interpolation and Boltzmann transport (14 atoms, 7 bands, 466 irreducible k-points): 10 s on 4 vCPUs (Intel Xeon).", "Together these used 74 vCPU-minutes."]}}